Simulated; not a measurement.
{"formula": "MgGaBi", "space_group": "Pnma", "property": "optical response and colour of a metal", "method": {"name": "r²SCAN+rVV10", "program": "dft", "known_error": "In our tests on 21 metals, its reflectance near 633 nm missed the measured one by 4 percentage points in the median, but by 19 to 28 in copper, TiN and AuAl₂, and in an earlier test by 38 in VN."}, "notes": ["The spectrum is that of independent particles, without local fields or spin–orbit coupling. The free electrons' damping isn't calculated, but taken as 0.1 eV. The transitions between bands are smeared by 0.1 eV, and their lifetimes, which would smooth peaks and dips, are left out.", "A reflectance is a flat surface's at normal incidence, and the colour is that of its mirror reflection in daylight. They and ε are means over polarisations. The film is free-standing and has that mean ε, and the sunlight is AM1.5G. The sphere is far smaller than the wavelength, and a value for a range is a mean over photon energy. The dip is the lowest clear local minimum from 390 to 750 nm, and its place is only rough.", "The lowest plasmon is taken as the first energy at which ε₁ rises through zero with an ε₂ under 2, or under 5 if that zero is sharp. The strongest peak of energy loss can lie far higher. Over 8 eV ε₁ often grazes zero, so the plasmon can be many eV wide, and another zero could have counted. Its energy hasn't been tested against measurement."], "structure": {"cell": {"a": 7.76, "b": 4.826, "c": 8.148}, "sites": [["Mg", "4c", 0.12, 0.25, 0.0671], ["Ga", "4c", 0.0071, 0.25, 0.7056], ["Bi", "4c", 0.2282, 0.25, 0.4118]], "relaxed_in": "r²SCAN+rVV10", "starting_structure": "a calculated one from the Alexandria database"}, "values": {"unscreened_plasma_energy_of_free_electrons_eV": 2.72, "least_unscreened_plasma_energy_over_polarisations_eV": 2.3, "polarisation_of_plasmon_and_onset": "along a", "lowest_plasmon_eV": 12.98, "interband_onset_eV": null, "reflectance_percent": {"450 nm": 60, "550 nm": 65, "633 nm": 67, "650 nm": 68}, "permittivity_at_633_nm": {"ε1": -10, "ε2": 33}, "dip_in_reflectance": {"wavelength_nm": 460, "reflectance_percent": 60}, "interband_ε2": {"0.5 eV": 11, "0.75 eV": 20, "1 eV": 41, "1.25 eV": 72, "1.5 eV": 65, "2 eV": 32, "3 eV": 23, "5 eV": 4.0}, "plasmonic_quality_−ε1/ε2_at_633_nm": 0.3, "colour_CIELAB": {"L*": 84, "a*": 1, "b*": 4, "C*": 4}, "sunlight_absorbed_by_an_opaque_piece_percent": 35, "daylight_through_a_10_nm_film_percent": 15, "width_of_hyperbolic_range_eV": 0.0, "absorption_of_a_small_sphere_in_water_um2_per_um3": {"400 to 700 nm": 10, "700 to 1350 nm": 2.0}, "mean_interband_ε2_from_800_to_2500_nm": 44}, "ground_state": {"method": "r²SCAN+rVV10", "program": "dft", "energy_above_hull_meV_per_atom": 140, "magnetic_order": "none"}, "notes_on_the_results": {"notes": ["The free electrons' plasma energy is 2.72 eV (3.0 along a, 2.8 along b and 2.3 along c). The plasmon is given for light polarised along a, where the crystal conducts best. That polarisation's ε₁ first rises through zero at 0.44 eV, but with an ε₂ of 16 that is too damped to count as a plasmon. The lowest zero that is sharp, or has little loss, is the plasmon at 12.98 eV.", "Up to 8 eV, the mean ε₂ of the transitions between bands has a local peak of 74 at 1.3 eV. For light polarised along a, the ε₂ of the transitions between bands is already over 1 at 0.3 eV, the lowest energy that is looked at, so no onset is given. A clear window, in which it stays under 1 just above the plasmon, is looked for only where the plasmon lies under 5 eV.", "At 633 nm, depending on the polarisation, it reflects 62% along a, 70% along b and 69% along c, a contrast of 7 points by the unrounded values.", "The absorption of a small sphere of it in water has no strong, clear peak between 0.5 and 5 eV, but rises to 75 μm² per μm³ by 5 eV. The sphere's plasmon needs ε₁ near −3.5 and a small ε₂.", "From 1.42 eV to 1.67 eV, ε₁ is negative for one polarisation and positive for another, and that is the widest of several such stretches. But to count as hyperbolic it has to be larger in size than ε₂ in both, and no such range is 0.05 eV wide. Within that stretch it comes nearest at 1.50 eV, where ε is 8.7 + 54i along a, −12 + 71i along b and −1.9 + 70i along c."]}, "run_times": {"this_property": ["r²SCAN+rVV10 single point with independent-particle optics (12 atoms, 192 k-points, 96-point k-mesh for the optics, 163 bands, k·p interpolation between the k-points): 43 s on 16 vCPUs (AMD EPYC)."]}}